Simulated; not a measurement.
{"formula": "CsBa2NpI8", "space_group": "P2/m", "property": "magnetic ground state among collinear orders", "method": {"name": "r²SCAN+U (U = 1 eV on Np)", "program": "dft", "known_error": "Our tests don't give its error for the magnetic order of a compound of Np or Pu, and it can choose the wrong order, or give one to a crystal that really has none."}, "notes": ["The moments are spins alone, and a site's is that within a sphere whose radius is about 0.4 of its atom's shortest bond.", "The values with spin–orbit coupling rest on a further run, with no atom moved and the spins started along c. All the others leave it out. A small change in an actinide's spin doesn't show that the coupling matters little.", "The moments on neptunium are the spins alone, without the orbital moment, which opposes the spin and is usually as large or larger. The real moments on neptunium, and their order, may be quite different, or they may vanish.", "With spin–orbit coupling a gap in r²SCAN+U is usually too narrow, so it needn't be nearer the real one than the gap without."], "caution": "Some of these results are doubtful; see the notes after them.", "structure": {"cell": {"a": 7.797, "b": 10.639, "c": 7.855, "beta": 90.3}, "sites": [["Cs", "1a", 0, 0, 0], ["Ba", "2l", 0.5, 0.2516, 0.5], ["Np", "1b", 0, 0.5, 0], ["I", "2m", 0.2519, 0, 0.3993], ["I", "2n", 0.238, 0.5, 0.3338], ["I", "4o", 0.2444, 0.2937, 0.8567]], "relaxed_in": "r²SCAN+U (U = 1 eV on Np)", "starting_structure": "a calculated one from the Alexandria database"}, "values": {"magnetic_order": "ferromagnetic", "kind_of_order_is_decided_in_this_method": false, "net_moment_μB_per_formula_unit": 4.0, "magnetisation_T": 0.072, "site_moments_μB": {"Np": 3.87}, "with_spin_orbit": {"sizes_of_spin_moments_μB": {"Np": 3.74}, "net_spin_moment_μB_per_formula_unit": 3.89}, "without_it_on_the_same_k_points": {"sizes_of_spin_moments_μB": {"Np": 3.87}, "net_spin_moment_μB_per_formula_unit": 4.0}}, "ground_state": {"method": "r²SCAN+U", "program": "dft", "energy_above_hull_meV_per_atom": 73}, "notes_on_the_results": {"notes": ["The magnetic order is undecided, since the lowest states are too close to rank with confidence. One of them has opposed spins and no net moment, and the values are for another. The spins lie 7.8 Å or more apart and hardly couple, so they would be paramagnetic at all but the lowest temperatures.", "This is the lowest state found from eight collinear starts. With the full k-points, and relaxed only where that promised a gain, the best other state, in which the share of Np–Np pairs that are opposed is none at 7.80 Å, none at 7.85 Å and all at 10.64 Å, lies within 0.1 meV per Np of it.", "The electrons with a U may settle in several states, and this is the lowest that a search found in this cell."]}}